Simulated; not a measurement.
{"formula": "Cu3Te2S", "space_group": "Cmcm", "property": "orbital make-up of the electronic states", "method": {"name": "r²SCAN, with Löwdin's projections of the states", "program": "our DFT code", "known_error": "In our tests on 61 crystals, our DFT code and VASP agreed within 0.05 eV on a centre and 1 point on a share nine times in ten, but another choice of orbitals often changes a share by 10 to 60% of itself, and typically moves a centre by 0.1 eV, or by 0.3 for an early metal's d and 0.7 for a metal's p."}, "notes": ["Our DFT code projects the states on free atoms' orbitals, made orthogonal by Löwdin's method, and our own script averages over energy, so counts and shares are approximate.", "A shell's centre is the mean energy of the middle 80% of its filled states, over all its element's atoms, and its marks are the means around their 10% and 90% points. Its count includes its share of the bonds, so a formally empty shell has one too.", "Energies are from the Fermi level, and states are counted down to −12 eV, or −17 for Te 5s, Te 5p and S 3p. A shell may have gaps between its marks, so its centre is a mean and needn't be a level. Weight in a distant band can pull a mark far out, and the centre too.", "Densities of states are of both spins, and are converged to about 5%, except beside narrow peaks and in dips. Those at the Fermi level are averaged over about 0.1 eV, so beside a steep edge they take in its tail.", "The rest of the states lies in shells that aren't named, such as most elements' outer s, or in no orbital, as between the atoms. Most metals' empty p shells aren't projected on, so their neighbours' counts and shares take in part of that weight.", "These states are calculated without spin–orbit coupling, which would split Te 5p."], "values": {"filled_shells": {"Cu 3d": {"electrons_per_atom": 9.7, "centre_eV": -2.48, "lower_mark_eV": -4.0, "upper_mark_eV": -1.2}, "Te 5s": {"electrons_per_atom": 1.8, "centre_eV": -11.75, "lower_mark_eV": -13.0, "upper_mark_eV": -7.1}, "Te 5p": {"electrons_per_atom": 4.4, "centre_eV": -3.38, "lower_mark_eV": -5.7, "upper_mark_eV": -0.6}, "S 3p": {"electrons_per_atom": 5.0, "centre_eV": -4.12, "lower_mark_eV": -5.9, "upper_mark_eV": -0.8}}, "states_at_the_fermi_level_per_eV_per_atom": 0.32, "mean_states_per_eV_per_atom_in_ranges_from_the_fermi_level": {"−1.5 to 0 eV": 0.87, "−0.3 to 0 eV": 0.42, "0 to 0.3 eV": 0.26, "0 to 1.5 eV": 0.21}, "shares_at_the_fermi_level_percent": {"Te 5p": 44, "Cu 3d": 34, "S 3p": 16, "Te 5s": 1, "the rest": 6}, "states_at_the_fermi_level_per_eV_per_atom_of_its_element": {"Cu 3d": 0.22, "Te 5s": 0.007, "Te 5p": 0.42, "S 3p": 0.3}}, "structure": {"cell": {"a": 3.981, "b": 7.196, "c": 17.977}, "sites": [["Cu", "4c", 0, 0.0813, 0.25], ["Cu", "8f", 0, 0.1473, 0.63], ["Te", "8f", 0, 0.4784, 0.5765], ["S", "4c", 0, 0.7553, 0.25]], "relaxed_in": "r²SCAN", "starting_structure": "a calculated one, made by putting other elements into a structure from the Materials Project or the Crystallography Open Database and relaxing it with the learned potential PET-OMat"}, "ground_state": {"method": "r²SCAN", "program": "our DFT code", "energy_above_hull_meV_per_atom": 12, "magnetic_order": "none"}, "notes_on_the_results": {"notes": ["Within 1.5 eV of the Fermi level the density of states, per eV and atom and averaged over about 0.1 eV, is highest (1.24) at the lower end of that range. Within 1.5 eV of the Fermi level it is lowest (0.12) at +0.90 eV."]}, "run_times": {"this_property": ["Our DFT code, r²SCAN single point with density of states (12 atoms, 300 k-points, 1,444-point k-mesh for the density of states): 30 s on 16 vCPUs (AMD EPYC)."]}}